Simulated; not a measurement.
{"step": "SiBrCl2* → SiBrCl* + Cl*", "face": "tetragonal WSi₂(112)", "about": "Part of a network of reactions for the thermal atomic layer deposition of WSi2 on itself. The slab was cut from the crystal at rev-vdW-DF2's lattice (a = 3.226, c = 7.858 Å), and is 8.4 Å thick, with its lowest 57% of atoms held and Si outermost. In rev-vdW-DF2 it had the lowest surface energy of 19 endings of 9 low-index faces that aren't polar, each in its smallest cell, at chemical potentials midway between those of the film's equilibria with its two neighbouring solids. In rev-vdW-DF2's tests of this slab with Cl, CO and an adatom, a finer k-mesh than the energies' moved an energy of adsorption by up to 0.005 eV (0.3%), a wider cell (where the site was the same) by 0.04 eV (2.4%), and more held layers by 0.09 eV (5.5%), where the percentages are of those energies' mean size. Its outer atoms shift off their symmetric places, in patterns that lie within 0.02 eV a cell of one another. The film is taken to be this form of the crystal, though it may grow in another, or be amorphous.", "method": "Plane-wave PAW DFT in our DFT code. rev-vdW-DF2 made the structures and vibrations, from starts that learned potentials proposed, and r²SCAN+rVV10, optB88-vdW and RPBE are single points on those structures. optB88-vdW is close kin to rev-vdW-DF2, so their agreement shows little, and RPBE has no dispersion, so it binds large fragments too weakly. A star marks what is adsorbed. Each fragment is alone in its cell on a clean face, where a film that grows is crowded and rough. Energies are electronic, with no zero-point energy unless they say so. The slab is W24Si60, with its lowest 48 atoms held, in a cell of 1.24 nm² by 25 Å, with a dipole correction. Its k-mesh is 2×2 shifted for structures and 3×3 for energies, which are extrapolated from a Gaussian smearing of 0.2 eV. Each energy had a search for lower electronic states. rev-vdW-DF2's also tested for a magnet, and the other methods have spin only where it found one. Wavenumbers are with the slab held still, so by the reduced mass the stretch of a bond to one of its atoms is too low, by up to about half where that atom is much the lighter. Reactants and products are each at their lowest found, and apart, from runs that aren't among those timed here. Atoms count as bonded within 1.22 times the sum of their covalent radii plus 0.1 Å, and hollows of different stacking aren't told apart.", "search": "The learned potential PET-MAD began 18 scans and 40 guesses with the bonds half made, and refined the lowest, which it also tried at 24 other places. Another learned potential climbed from 32 copies of the lowest tops. DFT tried 3 of the lowest paths, and a lower one may exist. Moves between sites and conformers are taken to be faster than the step. One calculator jumped between all these structures, which is the likely cause of any warning on its trajectory's energy.", "known_errors": ["Against 15 barriers of small molecules on Ru, Rh, Ir and NiAl, derived from measurements (three are those of functionals that match molecular beams, one of them RPBE), the mean absolute error was 0.41 eV (46% of the mean size) in rev-vdW-DF2, 0.50 (55%) in r²SCAN+rVV10, 0.35 (39%) in optB88-vdW and 0.16 (18%) in RPBE. On average rev-vdW-DF2 put the 7 from the gas 0.56 eV (77%) too low, the 5 splittings on the surface 0.29 eV (31%) too low and the 3 recombinations 0.28 eV (22%) too high. In rev-vdW-DF2, 29 differences between them of over 0.2 eV (0.87 on average) were 58% off, and 86% had the right sign. So rev-vdW-DF2 missed our pass mark (0.2 eV and 25%, with differences under 50% off and 85% right in sign). RPBE met it. Trends between faces are barely tested. No measured case had a halogen, a precursor or a large ligand, or was on Mo or a silicide.", "A random 162 steps were searched again on PET-MAD alone, about three times as hard and from another seed. In rev-vdW-DF2 its top was over 0.1 eV lower (about 14% of a typical barrier) in 24, and that much higher in 11. Only 10 of the lower ones were converged saddles that lead to the products, and those were at most 0.5 eV lower.", "As a test of the program alone, VASP made r²SCAN+rVV10 single points on the same structures for 1099 steps of smaller fragments without spin. Its barriers differed from our DFT code's by a mean 0.004 eV (0.6% of their mean size), and by at most 0.03."], "outcome": "The top is a saddle that was converged on DFT's forces, with a negative curvature along its mode. DFT relaxations from its two sides gave the structures before and after it. Those could stop at 0.05 eV/Å, so either may be a shelf and no true minimum.", "top_above_the_reactants_eV": {"rev-vdW-DF2": 0.17, "r²SCAN+rVV10": 0.21, "optB88-vdW": 0.3, "RPBE": 0.54, "range": "0.37 eV, 121% of their mean size (0.13 eV without RPBE)"}, "reaction_energy_eV": {"rev-vdW-DF2": -0.43, "r²SCAN+rVV10": -0.49, "optB88-vdW": -0.36, "RPBE": -0.23, "range": "0.26 eV, 69% of their mean size (0.13 eV without RPBE)", "signs": "agree"}, "rates": {"about": "By transition-state theory, at kT/h over the highest in free energy of the top and the two sides, with no tunnelling, diffusion or count of equivalent paths. Where two fragments meet, a constant is per site, and is to be multiplied by both coverages. The adsorbate's atoms vibrate harmonically on a rigid slab, with imaginary modes and those under 50 cm⁻¹ raised to that, which understates the entropy of what is loosely bound.", "°C": [200, 300, 400], "forward": {"rev-vdW-DF2_zero_point_change_to_the_top_eV": -0.02, "rev-vdW-DF2_prefactor_over_the_top_at_300_°C_per_s": "1.9e+12", "log10_rate_constant_per_s": {"rev-vdW-DF2": [10.7, 11.0, 11.2], "r²SCAN+rVV10": [10.2, 10.6, 10.9], "optB88-vdW": [9.3, 9.8, 10.2], "RPBE": [6.7, 7.7, 8.4], "range": [4.0, 3.3, 2.8], "range_without_RPBE": [1.4, 1.2, 1.0]}}, "backward": {"rev-vdW-DF2_zero_point_change_to_the_top_eV": -0.01, "rev-vdW-DF2_prefactor_over_the_top_at_300_°C_per_s": "1.9e+12", "log10_rate_constant_per_s": {"rev-vdW-DF2": [6.0, 7.1, 7.9], "r²SCAN+rVV10": [4.9, 6.2, 7.1], "optB88-vdW": [5.4, 6.6, 7.5], "RPBE": [4.1, 5.6, 6.6], "range": [1.9, 1.5, 1.3], "range_without_RPBE": [1.1, 0.9, 0.8]}}}, "in_rev-vdW-DF2": {"apart": {"SiBrCl2*": "Si to 1 Si", "Cl*": "Cl to 1 Si", "SiBrCl*": "Si to 1 Si and 1 W"}, "along_the_path": {"before": {"eV_against_the_top_on_the_structures_mesh": -0.02, "parting_Cl1–Si2_Å": 2.29, "bonded": "Cl to 1 Si; Si to 1 Si and 1 W; Br to 1 Si"}, "top": {"eV_against_the_top_on_the_structures_mesh": 0.0, "parting_Cl1–Si2_Å": 2.58, "bonded": "Cl to 1 Si; Si to 2 Si and 1 W; Br to 1 Si"}, "after": {"eV_against_the_top_on_the_structures_mesh": -0.19, "parting_Cl1–Si2_Å": 3.42, "bonded": "Cl to 1 Si; Si to 2 Si and 1 W; Br to 1 Si"}}, "at_the_top": {"bonds_to_the_slab_Å": {"Cl1–Si(s)": [2.23], "Si2–W(s)": [2.44], "Si2–Si(s)": [2.74, 2.82], "Br4–Si(s)": [2.88]}, "own_bonds_Å": {"Cl1–Si2": 2.58, "Si2–Cl3": 2.08, "Si2–Br4": 2.32}, "bader_charge_e": -0.66, "bader_charges_e": {"Cl1": -0.69, "Si2": 1.32, "Cl3": -0.73, "Br4": -0.57}, "work_function_eV": {"clean": 4.63, "with_it": 4.63}, "d_band_centre_of_the_bonded_atoms_when_clean_eV": -0.31, "largest_move_of_a_slab_atom_Å": 0.4, "wavenumbers_cm-1": "20i 40 48 66 99 126 134 165 207 272 370 507", "structure_Å": "Cl1 0.00 0.00 2.20; Si2 0.62 2.32 1.27; Cl3 -0.96 3.12 2.37; Br4 2.38 2.87 2.69; Si(s) -0.28 -0.03 -0.01; W(s) 1.01 1.89 -1.10; Si(s) 0.18 4.34 -0.52; Si(s) 3.18 3.24 -0.05"}}, "run_times": ["a search for a fragment's poses with the learned potential PET-MAD (88 atoms): 503 s on 16 vCPUs (AMD EPYC).", "a search for a step's saddles with the learned potential PET-MAD (88 atoms): 840 s on 16 vCPUs (AMD EPYC).", "rev-vdW-DF2 search for a saddle and its ends in our DFT code, with the learned potential PET-MAD choosing the steps, 2 runs (88 atoms): 281 to 979 s each on 16 vCPUs (AMD EPYC, Intel Xeon).", "rev-vdW-DF2 relaxation of a slab in our DFT code (84 atoms): 26 s on 16 vCPUs (AMD EPYC).", "rev-vdW-DF2 single point on a slab in our DFT code, with a search for lower electronic states, 3 runs (84 to 88 atoms): 16 to 724 s each on 16 vCPUs (AMD EPYC, Intel Xeon).", "r²SCAN+rVV10 single point on a slab in our DFT code, with a search for lower electronic states, 2 runs (84 to 88 atoms): 82 to 409 s each on 16 vCPUs (AMD EPYC, Intel Xeon).", "optB88-vdW single point on a slab in our DFT code, with a search for lower electronic states, 2 runs (84 to 88 atoms): 27 to 29 s each on 16 vCPUs (AMD EPYC).", "RPBE single point on a slab in our DFT code, with a search for lower electronic states, 2 runs (84 to 88 atoms): 19 to 30 s each on 16 vCPUs (AMD EPYC).", "searches for saddles and their ends with a learned potential, and not DFT (88 atoms): 24 s on one shared H100.", "rev-vdW-DF2 force constants of an adsorbate by finite differences in our DFT code (88 atoms): 262 s on 16 vCPUs (AMD EPYC)."]}